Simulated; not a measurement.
{"formula": "Ca3CdF8", "space_group": "Pm-3m", "property": "effective masses", "method": {"name": "r²SCAN without spin–orbit coupling or phonons, as the bare bands' conductivity masses, averaged over each edge's carriers at 300 K", "program": "The DFT code and BoltzTraP2 26.3.1", "known_error": "In our tests against HSE06 with spin–orbit coupling, r²SCAN's mean masses were 8% off for the electrons of 12 semiconductors and 13% off for the holes of nine, which were mostly too light."}, "notes": ["The distance to the next band is the least at one k-point, among the states within 0.1 eV of the edge.", "The remaining notes are on the crystal's structure and ground state.", "The gap of a halide in r²SCAN is typically 25 to 35% too narrow, by our tests."], "values": {"electron_mass_mₑ": 0.6, "electron_density_of_states_mass_mₑ": 0.59, "effective_density_of_conduction_states_at_300_K_per_cm3": 1.1e+19, "conduction_bottom_at": "Γ", "distance_to_the_next_conduction_band_eV": 2.51, "hole_mass_mₑ": 2.8, "hole_density_of_states_mass_mₑ": 6.0, "effective_density_of_valence_states_at_300_K_per_cm3": 3.7e+20, "valence_top_at": "X", "distance_to_the_next_valence_band_eV": 0.13}, "structure": {"cell": {"a": 5.427}, "sites": [["Ca", "3c", 0, 0.5, 0.5], ["Cd", "1a", 0, 0, 0], ["F", "8g", 0.2496, 0.2496, 0.2496]], "relaxed_in": "r²SCAN", "starting_structure": "a calculated one from the Alexandria database"}, "ground_state": {"method": "r²SCAN", "program": "dft", "energy_above_hull_meV_per_atom": 2, "magnetic_order": "none"}, "run_times": {"this_property": ["r²SCAN single point with band energies, 2 runs (12 atoms, 54 k-points): 10 s (bands at 28 k-points) and 14 s (bands at 59 k-points) on 4 vCPUs (Intel Xeon).", "r²SCAN single point with band energies, 3 runs (12 atoms, 54 k-points): from 7 s (bands at 132 k-points) to 15 s (bands at 320 k-points) on 16 vCPUs (Intel Xeon), summing to 30 s.", "BoltzTraP2, band interpolation and Boltzmann transport (12 atoms, 7 bands, 183 irreducible k-points): 4 s on 4 vCPUs (AMD EPYC).", "Together these used 9.9 vCPU-minutes."]}}